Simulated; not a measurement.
{"formula": "Sr3Co2WO9", "space_group": "C2/m", "property": "relaxed structure and formation energy", "method": {"name": "r²SCAN+U (U = 2.3 eV on Co and 3 eV on W)", "program": "dft", "known_error": "On oxides and halides with a U in our tests, it missed measured formation enthalpies by 0.03 eV per atom and volumes by 1% on average. Its competing phases and elements may have used any of our builds. Put on one zero, their energies agreed within 0.13 meV per atom in nine of ten, but about one magnetic run in fifty ended in another state."}, "notes": ["A learned potential took the relaxation's first steps, and DFT finished it. No distortion of lower symmetry was looked for, except any that an order of spins or orbitals brings, so the crystal may be unstable against one.", "The values with spin–orbit coupling rest on a further run, with no atom moved and the spins started along c. All the others leave it out.", "The hull is built from a list of measured and predicted phases of these elements, in the same method. Most of those were relaxed by a learned potential and then loosely by DFT, which in a few left the potential's cell as it was.", "The energies of the metals with a U, and of O₂, F₂ and Cl₂, each have a shift that is fitted to measured formation enthalpies.", "A label such as Sr1 counts that element's sites, in the structure's order.", "The formation energy is relative to fcc Sr (ferromagnetic in r²SCAN, unlike the real metal; the moments lower that metal by about 8 meV per Sr atom), Co's fitted energy, W's fitted energy and O₂'s fitted energy.", "The formation energy isn't corrected for spin–orbit coupling.", "In our tests on oxides, the gap in r²SCAN with a U missed measured ones by 0.5 eV on average, and was about as often too wide as too narrow.", "r²SCAN+U can choose the wrong magnetic order, or give one to a crystal that really has none."], "caution": "Some of these results are doubtful; see the notes after them.", "values": {"formation_energy_eV_per_atom": -2.404, "energy_above_hull_meV_per_atom": 16, "band_gap_eV": 1.1, "gap_is_direct": false, "least_direct_gap_eV": 1.5, "density_g_per_cm3": 6.49, "volume_Å3_per_atom": 12.09, "magnetic_order": "ferrimagnetic", "kind_of_order_is_decided_in_this_method": false, "net_moment_μB_per_formula_unit": 4.0, "band_gap_with_spin_orbit_eV": 1.1, "dimensions_of_bonding": 3, "is_polar": false, "nearest_neighbours_Å": {"Co–O": 1.88, "W–O": 1.9, "Sr–O": 2.57}, "neighbours": {"Sr1 and Sr2": "12 O at 2.57 to 3.04 Å [SrO₁₂ cuboctahedron]", "Co1, Co2 and Co3": "6 O at 1.88 to 2.08 Å [CoO₆ octahedron, angles 87 to 96°]", "W": "6 O (2 at 1.90, 2 at 1.91 and 2 at 1.92 Å) [WO₆ octahedron]", "O1": "2 Co at 1.88 and 2.06 Å (168° apart) and 4 Sr (1 at 2.59, 2 at 2.67 and 1 at 3.02 Å)", "O2": "2 Co at 1.90 and 1.98 Å (171° apart) and 4 Sr at 2.58 to 2.82 Å", "O3, O4 and O5": "1 W at 1.90 to 1.92 Å, 1 Co at 2.03 to 2.08 Å (W–O–Co 166 to 170°) and 4 Sr at 2.57 to 3.04 Å"}, "shortest_distances_of_other_pairs_Å": {"Sr–Co": 3.26, "Sr–W": 3.42, "Sr–Sr": 3.74, "Co–Co": 3.87, "Co–W": 3.91}, "lowest_mixture_of_other_formulas": [{"formula": "SrCo2O4", "space_group": "Pmmn", "share_of_atoms": 0.467, "formation_energy_eV_per_atom": -1.83, "structure_is_by_analogy": true}, {"formula": "Sr7W4O19", "space_group": "C2/m", "share_of_atoms": 0.4, "formation_energy_eV_per_atom": -2.918, "structure_is_from": "the Materials Project"}, {"formula": "Sr3WO6", "space_group": "Cc", "share_of_atoms": 0.133, "formation_energy_eV_per_atom": -2.989, "structure_is_from": "the Materials Project"}], "energy_above_that_mixture_meV_per_atom": 16}, "structure": {"cell": {"a": 9.607, "b": 16.564, "c": 5.598, "beta": 125.48}, "sites": [["Sr", "4i", 0.2609, 0, 0.7614], ["Sr", "8j", 0.2439, 0.3396, 0.7434], ["Co", "2a", 0, 0, 0], ["Co", "2d", 0, 0.5, 0.5], ["Co", "4g", 0, 0.3391, 0], ["W", "4h", 0, 0.1683, 0.5], ["O", "4i", 0.2384, 0, 0.2005], ["O", "8j", 0.0176, 0.4159, 0.2684], ["O", "8j", 0.0226, 0.0872, 0.2832], ["O", "8j", 0.0227, 0.2493, 0.2798], ["O", "8j", 0.2425, 0.168, 0.7856]], "relaxed_in": "r²SCAN+U (U = 2.3 eV on Co and 3 eV on W)", "before_relaxation": {"source": "a calculated one from the Materials Project", "space_group": "Immm", "cell": {"a": 5.585, "b": 7.95, "c": 16.788}, "sites": [["Sr", "4g", 0, 0.235, 0], ["Sr", "8l", 0, 0.2592, 0.3397], ["Co", "2b", 0, 0.5, 0.5], ["Co", "2c", 0.5, 0.5, 0], ["Co", "4i", 0, 0, 0.1616], ["W", "4j", 0.5, 0, 0.332], ["O", "4h", 0, 0.2357, 0.5], ["O", "8l", 0, 0.2568, 0.1652], ["O", "8m", 0.2531, 0, 0.4137], ["O", "8m", 0.2547, 0, 0.25], ["O", "8m", 0.2569, 0, 0.0801]]}}, "notes_on_the_results": {"notes": ["The crystal's relaxation began in space group Immm with 30 atoms in the primitive cell, and didn't keep that symmetry.", "Through its 12 O, Sr1 shares faces with 6 Sr, 6 Co and 2 W, and corners with 12 Sr. Through its 12 O, Sr2 shares faces with 6 Sr, 5 Co and 3 W, and corners with 12 Sr. Through their 6 O, Co1 and Co3 each share faces with 8 Sr, and corners with 2 Co (Co–O–Co 168 to 171°) and 4 W. Through its 6 O, Co2 shares faces with 8 Sr, and corners with 6 Co (Co–O–Co 168 to 171°). Through its 6 O, W shares faces with 8 Sr, and corners with 6 Co.", "No other structure of this formula was found to lie lower.", "Occupations of the d shells' natural orbitals, out of 1 for each spin, with U = 2.3 eV on Co and 3 eV on W: Co2, majority 1.00 × 3, 0.98, 0.97 and minority 1.00, 0.39, 0.34, 0.13, 0.12; Co1, majority 1.00 × 3, 0.99, 0.98 and minority 0.99, 0.40, 0.20 × 2, 0.17; Co3, majority 1.00 × 3, 0.99, 0.98 and minority 0.99, 0.37, 0.29, 0.15, 0.14; W, majority 0.40 × 2, 0.35 × 3 and minority 0.39 × 2, 0.36 × 2, 0.35.", "The electrons with a U may settle in several states, and this is the lowest that a search found in this cell.", "The band gap runs from the top of the valence bands at a point near k = (0.67, 0, −0.17) in the majority spin to the bottom of the conduction bands at Γ in the other. The least direct gap within one spin lies at Γ. Here k is in the reciprocal axes of the conventional cell."]}, "run_times": {"relaxation_and_ground_state": ["The learned potential PET-OMat, first guess at the structure, which DFT may not use (30 atoms): 10 s on 4 vCPUs (Intel Xeon).", "r²SCAN+U single point (30 atoms, 24 k-points, spin-polarised): 2.1 min on 4 vCPUs (Intel Xeon).", "r²SCAN+U single point (30 atoms, 24 k-points, spin-polarised): 2.8 min on 16 vCPUs (AMD EPYC).", "r²SCAN+U search for the lowest filling of the orbitals, 4 runs (30 atoms, 9 k-points, spin-polarised, light settings): 31 s to 14 min each on 4 vCPUs, summing to 32 min.", "r²SCAN+U single point, 4 runs (30 atoms): from 9 s (24 k-points, light settings) to 31 s (16 k-points, spin-polarised, light settings) on 4 vCPUs, summing to 87 s.", "r²SCAN+U single point, 35 runs (spin-polarised): from 9 s (30 atoms, 24 k-points, light settings) to 1.9 min (60 atoms, 18 k-points, light settings) on 16 vCPUs, summing to 19 min.", "r²SCAN+U relaxation, 8 runs: from 19 s (30 atoms, 24 k-points, 7 steps) to 85 s (30 atoms, 54 k-points, spin-polarised, 10 steps) on 16 vCPUs, summing to 7.1 min.", "r²SCAN+U single point with band energies, 4 runs (30 atoms, spin-polarised): from 16 s (16 k-points, bands at 16 k-points) to 63 s (120 k-points, bands at 69 k-points) on 16 vCPUs (AMD EPYC), summing to 2.7 min.", "r²SCAN+U+SOC single point with band energies (30 atoms, 16 k-points, bands at 16 k-points): 41 s on 16 vCPUs (AMD EPYC).", "Together these used 11 vCPU-hours."]}}